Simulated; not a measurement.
{"formula": "Co2NiGa4", "space_group": "I4/mmm", "property": "altermagnetism and spin splitting", "method": {"name": "r²SCAN", "program": "dft", "known_error": "Its classing of a given order agreed with a second analysis for all 137 antiferromagnets in our tests, so it is as sure as the calculated order and structure."}, "notes": ["The remaining notes are on the crystal's structure and ground state.", "r²SCAN puts the magnetic metals Cr, Fe and Co too low in energy beside many of their compounds, so one that has been made can seem unstable, most of all where that element is among its competing phases.", "r²SCAN can give a metal moments that are too large, or that the real one lacks, and can choose the wrong order."], "values": {"is_altermagnet": false, "largest_spin_moment_within_a_sphere_μB": 0.78, "best_other_order_less_best_altermagnet_meV_per_magnetic_atom": -22}, "structure": {"cell": {"a": 5.691, "c": 5.647}, "sites": [["Co", "4c", 0, 0.5, 0], ["Ni", "2a", 0, 0, 0], ["Ga", "8f", 0.25, 0.25, 0.25]], "relaxed_in": "r²SCAN", "starting_structure": "a calculated one from the Alexandria database"}, "ground_state": {"method": "r²SCAN", "program": "dft", "energy_above_hull_meV_per_atom": 57, "magnetic_order": "antiferromagnetic"}, "notes_on_the_results": {"notes": ["In the calculated order, spins are parallel out to 2.82 Å, and opposed in all of the Co–Co pairs at 4.02 Å and in all at 4.92 Å. The real crystal's pattern can be another.", "It isn't an altermagnet, since a translation takes one spin's atoms to the other's, which makes the two spins' bands the same at every k-point. Of the orders that were searched, the best altermagnet lies 22 meV per Co higher. That compares the best order of each sort on the structure and k-points of the search's rougher runs, and so leaves out what each gains by relaxing."]}}